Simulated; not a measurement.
{"formula": "TeSe2", "space_group": "Cmmm", "property": "electric field gradients and quadrupole couplings", "method": {"name": "r²SCAN+rVV10", "program": "dft", "known_error": "In our tests on 74 crystals, 83 quadrupole couplings of various elements lay typically 10% from the measured ones, and within 25% four times in five, though small ones can be far off."}, "notes": ["The gradients are for atoms at rest. Vzz is the tensor's principal value of largest size.", "Spin–orbit coupling is left out, which can move the gradients at and beside Te. In our tests it moved some heavy elements' by next to nothing, and Bi's in Bi₂Se₃ by over half."], "caution": "Some of these results are doubtful; see the notes after them.", "values": {"sites": {"Te": {"Vzz_1e21_V_per_m2": -114, "asymmetry": 0.03}, "Se": {"Vzz_1e21_V_per_m2": 33.3, "asymmetry": 0.2, "Vzz_axis": "along a"}}}, "structure": {"cell": {"a": 5.168, "b": 9.085, "c": 3.942}, "sites": [["Te", "2a", 0, 0, 0], ["Se", "4j", 0, 0.2196, 0.5]], "relaxed_in": "r²SCAN+rVV10", "starting_structure": "a calculated one from the Open Quantum Materials Database"}, "ground_state": {"method": "r²SCAN+rVV10", "program": "dft", "energy_above_hull_meV_per_atom": 97, "magnetic_order": "none"}, "notes_on_the_results": {"notes": ["By Löwdin's projections, Se's p orbital along the axis of Vzz holds 1.15 electrons, and the two across it 1.51 each on average. These counts move charge from anions to cations, so they compare only between sites with like neighbours, and to about 0.03 electron. In our tests such counts followed large changes of a gradient, but not always those of about 10%.", "At Te, a coarser mesh of k-points may change the gradient by up to a quarter, or by 0.04 × 10²¹ V/m² where it is small.", "The remaining notes are on the crystal's structure and ground state.", "The crystal lies 97 meV per atom above another structure of this formula, one from the Materials Project in space group C2, whose strongest bonds, judged by their lengths, form chains."]}, "run_times": {"this_property": ["r²SCAN+rVV10 single point with electric field gradients, 2 runs (3 atoms): 10 s (4,320 k-points) and 14 s (10,752 k-points) on 16 vCPUs (AMD EPYC).", "r²SCAN+rVV10 single point (3 atoms, 2,304 k-points): 30 s on 4 vCPUs (AMD EPYC).", "Together these used 8.4 vCPU-minutes."]}}